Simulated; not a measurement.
{"material": "amorphous Hf₇₇Si₁₅Zr₈ oxynitride with 42% N", "nominal_atomic_percent": {"Hf": 29.02, "N": 26.17, "O": 36.14, "Si": 5.65, "Zr": 3.02}, "how_its_cells_were_made": "The learned potential PET-MAD-S 1.6 cooled 6 melts of about 100 atoms (starting temperature 4200 to 4500 K) at 93 to 99 K/ps, with its pressure corrected to DFT's, to 45% of their starting temperature, and then to 300 K in a few ps. VASP, in r²SCAN+rVV10 without spin, then relaxed each glass's atoms and volume at 0 K. Springs kept the hot anions from pairing. So fast a quench leaves more disorder than a real glass has, and the composition may really crystallise or unmix.", "cells": 6, "density": {"method": "The volume that VASP's r²SCAN+rVV10 gave after the learned potential's quench.", "known_error": "It was 4% from the measured density (root mean square) in 45 oxide glasses and dense films.", "g_per_cm3": 8.63}, "thermal_conductivity": {"method": "Calculated by the harmonic theory of Allen and Feldman, in r²SCAN+rVV10 without spin, by our plane-wave PAW DFT code. That relaxed each cell's atoms again at its volume, to 0.003 eV/Å, and found its force constants by perturbation theory, at 500 eV and Γ. They were interpolated to 4×4×4 wavevectors, with the long-ranged forces of the Born charges. A mode's diffusivity sums its couplings to the others by the heat flux, and we gave that sum's delta function a Gaussian's standard deviation of 1.2 meV, which is four spacings of the lower half of the modes. The modes have Bose–Einstein statistics, and the structure is frozen at every temperature. Anharmonicity, the long free paths of sound waves, any electrons' heat and a film's interfaces are left out.", "known_error": "It usually reads low, and it failed its check on films. For about 55 bulk oxide glasses at room temperature, it gave a median 0.8 of the measured value, and 0.65 to 1.1 for eight in ten. About a quarter of those were measured as diffusivities, which we multiplied by our own heat capacities. For 19 oxide and nitride films the median was 0.8 too, but that range was 0.5 to 1.6, and it predicted the changes between one laboratory's films no better than assuming none. In–Zn and In–Ga–Zn oxides read 0.45 to 0.75, and no oxide of Hf or Zr could be checked. Other temperatures are nearly unchecked, and the cold values can be much lower still, as Si₃N₄'s was at 100 K.", "numerical_tests": "In tests on three to fourteen oxide cells each, other k-points, a higher cutoff or HSE06 moved the value at 300 K by under 2%. Twice the atoms moved Al₂O₃'s by 2%, and SiO₂'s by −1 ± 8%. VASP's force constants, with our own sum, agreed within 3% in two cells.", "cautions": ["Some of these results are doubtful; see the notes after them."], "at_300_k_w_per_m_k": 0.751, "its_standard_error_over_the_cells": 0.006, "by_cell_at_300_k_w_per_m_k": {"1": 0.761, "2": 0.757, "3": 0.754, "4": 0.762, "5": 0.723, "6": 0.748}, "thermal_diffusivity_at_300_k_mm2_per_s": 0.314, "by_temperature_w_per_m_k": {"100 K": 0.377, "150 K": 0.51, "200 K": 0.614, "250 K": 0.693, "300 K": 0.751, "400 K": 0.826, "500 K": 0.869, "600 K": 0.895}, "notes_on_the_results": {"cautions": ["In cell 2, some interpolated modes away from Γ are imaginary, and are left out."]}}, "minimum_thermal_conductivity": {"method": "Cahill and Pohl's formula, for comparison, with the speeds of sound from Voigt's averages of VASP's r²SCAN+rVV10 elastic constants. For those a learned potential proposed how the ions follow a strain.", "known_error": "For about 75 oxides and nitrides, the value at 300 K was a median 1.0 times the measured one, and 0.7 to 1.6 for eight in ten. Such cells' Young's moduli average about a fifth under the measured ones, so the speeds are probably a tenth low.", "longitudinal_and_transverse_speeds_km_per_s": [4.84, 2.58], "at_300_k_w_per_m_k": 0.92, "at_high_temperature_w_per_m_k": 1.0}, "thermodynamics": {"method": "Our harmonic sums over the same r²SCAN+rVV10 modes of our DFT code, at constant volume.", "known_error": "They weren't checked against measurements. They leave out anharmonicity, expansion, the glass transition and the configurational entropy.", "heat_capacity_j_per_g_k": {"100 K": 0.118, "150 K": 0.172, "200 K": 0.217, "250 K": 0.251, "300 K": 0.277, "400 K": 0.312, "500 K": 0.333, "600 K": 0.346}, "vibrational_entropy_at_300_k_j_per_k_and_mole_of_atoms": 19.6, "zero_point_energy_mev_per_atom": 73.4}, "vibrations": {"method": "Our sums over the same harmonic r²SCAN+rVV10 modes and Allen–Feldman diffusivities of our DFT code, with the cells pooled. A participation ratio is 1 where all atoms share a mode's energy equally.", "known_error": "They weren't checked against measurements. In four cells of various glasses, VASP's wavenumbers agreed within about 5 cm⁻¹ (root mean square). So small a cell describes the lowest band poorly, and overstates a localised mode's participation ratio.", "columns": ["per cent of the modes", "their mean diffusivity in mm²/s", "per cent of the conductivity at 300 K", "their mean participation ratio at Γ", "per cent of the infrared intensity at Γ, by the Born charges of every cell"], "by_wavenumber_per_cm": {"0 to 100": [10.1, 0.519, 22.6, 0.22, 0.9], "100 to 200": [19.0, 0.34, 27.1, 0.27, 4.2], "200 to 300": [13.5, 0.231, 12.1, 0.3, 13.1], "300 to 400": [12.0, 0.271, 11.3, 0.3, 19.3], "400 to 500": [12.5, 0.287, 10.8, 0.29, 18.4], "500 to 600": [11.6, 0.276, 8.1, 0.28, 18.1], "600 to 700": [7.3, 0.308, 4.7, 0.24, 8.7], "700 to 800": [6.2, 0.217, 2.2, 0.18, 6.1], "800 to 900": [4.5, 0.133, 0.8, 0.1, 4.8], "900 to 1000": [2.4, 0.117, 0.3, 0.07, 4.5], "1000 to 1100": [0.8, 0.058, 0.0, 0.03, 1.7], "1100 to 1200": [0.1, 0.023, 0.0, 0.02, 0.1]}}, "dielectric_response": {"method": "Perturbation theory in r²SCAN+rVV10 by our DFT code, on a shifted 2×2×2 mesh, with the ions' part from the harmonic modes at Γ. One soft mode can dominate that part in a cell, so these are medians over every cell.", "known_error": "These weren't themselves checked against measurements. In 356 oxide cells both constants were a median 2% above those of a method in VASP, whose static constant erred by about 25% against measured oxides. That one was 1.6 to 1.8 times too high for five of nine films with much La or Zr, and only 0.4 to 0.6 of the four highest measured constants, those of Nb₂O₅, SrTa₂O₆, LaLuO₃ and a bismuth borate.", "electronic_dielectric_constant": 5.38, "static_dielectric_constant": 23.0, "mean_born_charges_e": {"Hf": 4.84, "N": -3.12, "O": -2.58, "Si": 3.53, "Zr": 4.92}}, "run_times": ["r²SCAN+rVV10 relaxation, perturbation theory with a field and Allen–Feldman sums in our DFT code, 6 runs (98 to 101 atoms): 752 to 915 s each on 16 vCPUs (AMD EPYC)."]}